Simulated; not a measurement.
{"film": "hydrogenated amorphous carbon (a-C:H) with 36% H", "guest": "In", "charge": "+1", "method": "Plane-wave PAW DFT in our DFT code, at Γ, in fixed periodic cells with one added atom of the guest. Many starts were proposed by a learned potential, and r²SCAN found every structure here, with a cutoff of 330 eV, coarse grids and a held total spin. Energies are single points at those structures, with a free spin and the program's search for lower electronic states, in r²SCAN, r²SCAN+rVV10 and PBEsol at 570 eV, and in HSE06 and DD-PBE0 at 510 eV. (The cutoffs are smooth, and the program's warnings quote their upper ends, 10% higher.) Another method may prefer another site, spin or path than r²SCAN's. DD-PBE0 is PBE0 with 1/ε∞ of exact exchange, here 0.27. A full shell with a wide gap was tested for a magnetic state only in r²SCAN. There is no spin–orbit coupling, and no thermal or zero-point term. A cell's highest filled and lowest empty Kohn–Sham levels are given where they lie at the guest, shifted for its images, which can put them outside the gap.", "cells": "The film is modelled by 5 periodic cells, with no surface, which were chosen from 12 for a low energy and a wide gap. Each was built from chosen groups, with no dangling bond, by Wooten, Winer and Weaire's bond switching on our own rough springs, at a chosen 1.75 g/cm³, so its chemistry is assumed, and a deposited film has more defects. The learned potential PET-MAD-S 1.6 then relaxed each, with or without a brief anneal, and kept whichever of 20 or more local disturbances lowered it, and r²SCAN+rVV10 relaxed it to zero stress. This record uses 2 of them.", "check_against_measurements": "This film and charge haven't been checked. In the method's main check, which it missed, singly charged ions' barriers in SiO₂ and As₂Se₃ were about a quarter too low. Six looser comparisons were from 56% too low to 31% too high, and four disputed or doubtful measurements were missed by factors of 2 to 9.", "known_errors": "Cells' barriers scatter by a median 21% of their mean. A missed chain leaves a barrier too high, and a missed site too low. Searched twice as hard from another seed, 11 barriers under 2.8 eV moved by a mean of 7% (37% at worst). Higher ones are usually too high: 11 moved by a mean of 12% (39% at worst), mostly downwards. The RPA, at r²SCAN's structures, differed from 113 full shells' barriers by a mean of 4%, and VASP's r²SCAN from 14 barriers by 1%. In cells four times as large, 9 barriers at charge +1 moved by a mean of 1.4%, and 3 other saddles weren't found again. Real films have rarer and deeper traps, and other defects, than a few small cells do.", "film_alone": {"atoms_in_a_cell": {"C": 96, "H": 54}, "density_g_per_cm3": 1.75, "r²SCAN_permittivity_at_Γ_as_a_median_of_three_cells": {"static": 3.82, "optical": 3.73}, "gap_at_Γ_eV": {"r²SCAN": 2.42, "r²SCAN+rVV10": 2.41, "PBEsol": 2.22, "HSE06": 3.15, "DD-PBE0": 4.03}}, "definitions": "A cell's barrier is the highest top on the lowest chain of hops found that takes the guest from its lowest site to a site at least 10 Å away, and counts from the lowest site. The search, in r²SCAN, pulled the guest from the low sites in many directions, ran elastic bands between some of them, converged the saddles that mattered, and relaxed to both sides of each. The other methods were run only at the first site and r²SCAN's one or two highest tops, so they can miss their own highest. It's that atom's own barrier, with no field and no other defect. The charge is the whole cell's, and the barrier has no correction for its images. The film's strain energy is that of its atoms as they stand, with the guest taken away, over the untouched film. Its lasting change compares the last site with the first, each emptied and relaxed. Two of the film's atoms count as bonded up to 0.33 Å over their covalent radii's sum, unless both are Si, Ge, B or P and they share two or more N, O or C neighbours. A bond is listed as broken or made only if their distance also changes by over 0.5 Å, and a metal's contacts with metals, Si or Ge aren't listed.", "this_charge's_mean_energy_over_the_stablest_at_mid-gap_eV": {"r²SCAN": 0.0, "HSE06": 0.0}, "mean_barrier_eV": {"r²SCAN": 1.74, "r²SCAN+rVV10": 1.75, "PBEsol": 1.48, "HSE06": 1.74, "DD-PBE0": 1.76}, "methods_spread_percent_of_r²SCAN's": 16, "methods_agree_on_the_cells'_order": true, "rates": {"about": "log₁₀ of the rate a second of such a move, from each method's mean barrier, with an assumed prefactor of 10¹³ a second, no field, and the film and the charge unchanged. An error of 0.2 eV is 1.5 powers of ten at 400 °C.", "100 °C": {"r²SCAN": -10.5, "r²SCAN+rVV10": -10.6, "PBEsol": -7.0, "HSE06": -10.5, "DD-PBE0": -10.8, "r²SCAN's_slowest_and_fastest_cells": [-11.3, -9.6]}, "400 °C": {"r²SCAN": 0.0, "r²SCAN+rVV10": -0.1, "PBEsol": 1.9, "HSE06": 0.0, "DD-PBE0": -0.2, "r²SCAN's_slowest_and_fastest_cells": [-0.5, 0.5]}}, "by_cell": {"cell 1": {"search": "130 pulls and 3 bands met 36 sites and 11 converged saddles, in 4,428 force calls, of which the last 3,774 gained little or nothing.", "barrier_eV": {"r²SCAN": 1.8, "r²SCAN+rVV10": 1.79, "PBEsol": 1.51, "HSE06": 1.81, "DD-PBE0": 1.83}, "r²SCAN": {"lowest_site": {"film's_bonds_changed": "none", "neighbours_Å": "none (the nearest is H at 2.45)", "guest's_Bader_charge_e": 0.71, "cell's_moment_μB": 0, "film's_strain_energy_eV": 0.11, "atoms_within_3.6_Å_of_the_guest_xyz": "H -0.19 -1.47 1.95; H -1.55 -1.12 -1.77; H -1.01 1.59 -1.88; H 0.36 -2.63 0.41; H -1.21 2.46 0.17; C -2.37 -0.13 1.49; H 2.55 -1.13 0.74; C 1.06 0.50 2.66; C -2.20 1.21 1.50; C 0.42 1.66 2.40; H 1.10 -0.23 -2.87; H 0.79 2.43 1.73; C -2.05 1.28 -1.92; H -0.48 -0.72 -3.07; C -2.27 2.21 0.39; C -0.60 -1.36 2.97; C -1.51 -0.95 -2.85; C -2.83 1.66 -0.90; H 0.49 1.52 -3.02; C 2.42 0.07 2.50; C 3.03 -0.73 1.62; C -2.08 -0.92 2.77"}, "highest_top": {"distance_from_the_lowest_site_Å": 5.4, "film's_bonds_changed_since_then": "none", "neighbours_Å": "H 2.33, C 2.57, C 2.64, C 2.65, C 2.73", "guest's_Bader_charge_e": 0.74, "cell's_moment_μB": 0, "film's_strain_energy_eV": 1.16, "atoms_within_3.6_Å_of_the_guest_xyz": "H 0.05 -0.21 2.31; H -1.26 2.01 0.73; H -0.17 1.51 2.04; C -0.82 0.21 -2.43; C -1.96 0.67 -1.65; C 2.41 -0.39 1.04; H -2.49 -0.02 -1.01; C 2.18 -1.58 0.44; C -0.19 -1.01 -2.58; H 2.73 0.48 0.46; C 0.49 -2.66 -0.97; H -2.15 -0.10 1.90; C 0.06 0.76 2.80; C -0.46 -2.24 -1.85; H 0.38 2.91 -0.37; C 1.94 -2.22 -0.97; H 1.94 -2.35 1.15; C -0.04 1.22 -3.10; C -2.23 2.00 -1.58; C -2.17 2.56 0.94; C 2.40 -0.16 2.55; H -1.04 -1.71 2.88; H 0.28 -3.52 -0.36; H 0.47 -3.05 1.85"}, "hops": [{"top_eV": 0.58, "neighbours_at_the_top_Å": "none (the nearest is H at 2.41)", "next_site_eV": 0.36, "neighbours_there_Å": "none (the nearest is H at 2.43)", "guest_moves_Å": 4.0, "film's_largest_move_Å": 0.5}, {"top_eV": 1.42, "neighbours_at_the_top_Å": "none (the nearest is H at 2.43)", "next_site_eV": 0.78, "neighbours_there_Å": "none (the nearest is H at 2.51)", "guest_moves_Å": 0.3, "film's_largest_move_Å": 3.0}, {"top_eV": 1.5, "neighbours_at_the_top_Å": "H 2.29, C 2.52", "next_site_eV": 1.29, "neighbours_there_Å": "H 2.20, C 2.63, C 2.63, C 2.66", "guest_moves_Å": 3.6, "film's_largest_move_Å": 2.3, "lesser_sites_passed": 1}, {"top_eV": 1.8, "neighbours_at_the_top_Å": "H 2.33, C 2.57, C 2.64, C 2.65, C 2.73", "next_site_eV": 0.65, "neighbours_there_Å": "C 2.72", "guest_moves_Å": 4.4, "film's_largest_move_Å": 3.1}, {"top_eV": 1.1, "neighbours_at_the_top_Å": "H 2.23", "next_site_eV": 0.0, "neighbours_there_Å": "none (the nearest is H at 2.45)", "guest_moves_Å": 4.6, "film's_largest_move_Å": 0.6}], "film's_bonds_changed_at_the_end": "none", "lasting_change_in_the_film_eV": 0.0}}, "cell 2": {"search": "101 pulls and 10 bands met 30 sites and 6 converged saddles, in 3,572 force calls, until nothing was left to try.", "barrier_eV": {"r²SCAN": 1.67, "r²SCAN+rVV10": 1.7, "PBEsol": 1.46, "HSE06": 1.67, "DD-PBE0": 1.68}, "r²SCAN": {"lowest_site": {"film's_bonds_changed": "none", "neighbours_Å": "C 2.77", "guest's_Bader_charge_e": 0.73, "cell's_moment_μB": 0, "film's_strain_energy_eV": 0.1, "atoms_within_3.6_Å_of_the_guest_xyz": "H 1.64 0.58 -2.08; H -0.56 2.41 1.15; C -2.08 -1.79 -0.34; C -2.39 -1.38 0.93; C -2.08 0.00 -2.06; H -1.34 -2.58 -0.40; H -1.21 1.12 2.60; C -0.59 3.03 0.25; H 0.99 -1.68 -2.48; H 0.64 -2.45 2.04; C -1.20 0.26 -3.03; C -1.70 -1.94 2.10; H 3.32 -0.22 0.36; C -2.60 -1.36 -1.70; C -1.33 -1.02 3.02; H 2.85 -1.96 0.11; H 3.25 1.34 -0.43; H 1.87 2.71 1.30; C 1.76 0.21 -3.11"}, "highest_top": {"distance_from_the_lowest_site_Å": 2.5, "film's_bonds_changed_since_then": "none", "neighbours_Å": "H 2.21, H 2.31, C 2.59, C 2.64", "guest's_Bader_charge_e": 0.75, "cell's_moment_μB": 0, "lowest_empty_level": {"over_the_film's_valence_edge_eV": 0.31, "share_on_the_guest": 0.29}, "film's_strain_energy_eV": 0.59, "atoms_within_3.6_Å_of_the_guest_xyz": "H 1.20 -1.78 -0.49; H -1.19 0.46 -1.92; H 0.86 -1.03 -2.09; C -0.31 2.08 1.52; C -1.44 1.36 1.75; C 1.20 -1.92 -1.57; H 2.65 -0.63 0.98; H -1.35 0.58 2.51; C -1.80 -1.67 -1.58; C -2.06 -0.22 -2.12; H 1.00 0.84 2.66; H -0.32 2.86 0.76; H -2.08 2.10 -0.81; C 1.01 1.87 2.28; H 2.19 2.23 0.45; C -2.96 1.59 -0.40; C -2.70 -1.95 -0.63; C -2.84 1.47 1.14; C -3.25 0.31 -1.23; C 2.34 2.13 1.53; H 2.80 -0.12 -2.22"}, "hops": [{"top_eV": 1.67, "neighbours_at_the_top_Å": "H 2.21, H 2.31, C 2.59, C 2.64", "next_site_eV": 0.83, "neighbours_there_Å": "H 2.22, C 2.66", "guest_moves_Å": 4.1, "film's_largest_move_Å": 0.7}, {"top_eV": 1.61, "neighbours_at_the_top_Å": "H 2.07, H 2.13, H 2.16, H 2.18", "next_site_eV": 0.03, "neighbours_there_Å": "C 2.78", "guest_moves_Å": 4.8, "film's_largest_move_Å": 0.2}, {"top_eV": 0.34, "neighbours_at_the_top_Å": "H 2.27, C 2.62", "next_site_eV": 0.0, "neighbours_there_Å": "C 2.77", "guest_moves_Å": 4.1, "film's_largest_move_Å": 0.6}], "film's_bonds_changed_at_the_end": "none", "lasting_change_in_the_film_eV": 0.0}}}, "run_times": ["further relaxations at one charge, in r²SCAN at the searches' cutoff, in our DFT code, 2 runs (151 atoms): 785 to 2,347 s each on 8 vCPUs (AMD EPYC, Intel Xeon).", "a stretch of the search for hops, in r²SCAN at the searches' cutoff, in our DFT code, 3 runs (151 atoms): 1,248 to 7,485 s each on 16 vCPUs (Intel Xeon).", "single points in r²SCAN, with the search for lower states, in our DFT code, 5 runs (150 to 151 atoms): 86 to 624 s each on 8 vCPUs (AMD EPYC, Intel Xeon).", "single points in r²SCAN, then r²SCAN+rVV10, then PBEsol, with the search for lower states, in our DFT code, 5 runs (151 atoms): 67 to 363 s each on 8 vCPUs (AMD EPYC, Intel Xeon).", "single points in HSE06, then DD-PBE0, with the search for lower states, in our DFT code, 5 runs (151 atoms): 13 to 33 s each on one H100.", "relaxations of the film with the guest taken out, in r²SCAN at the searches' cutoff, in our DFT code, 2 runs (150 atoms): 119 to 181 s each on 4 vCPUs (AMD EPYC)."]}